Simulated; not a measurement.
{"formula": "LaAu3F12", "space_group": "R-3c", "property": "orbital make-up of the electronic states", "method": {"name": "r²SCAN, with Löwdin's projections of the states", "program": "our DFT code", "known_error": "In our tests on 61 crystals, our DFT code and VASP agreed within 0.05 eV on a centre and 1 point on a share nine times in ten, but another choice of orbitals often changes a share by 10 to 60% of itself, and typically moves a centre by 0.1 eV, or by 0.3 for an early metal's d and 0.7 for a metal's p."}, "notes": ["Our DFT code projects the states on free atoms' orbitals, made orthogonal by Löwdin's method, and our own script averages over energy, so counts and shares are approximate.", "A shell's centre is the mean energy of the middle 80% of its filled states, over all its element's atoms, and its marks are the means around their 10% and 90% points. Its count includes its share of the bonds, so a formally empty shell has one too.", "What a shell has below the lowest energy that is counted, as in the 2s bands of N, O and F, is left out, so its count can be short.", "Energies are from the valence-band top, and states are counted down to −12 eV. A shell may have gaps between its marks, so its centre is a mean and needn't be a level. Weight in a distant band can pull a mark far out, and the centre too.", "The shares of the highest filled and the lowest empty state are means over any states that are degenerate with them. Those within 0.3 eV can differ, since a flatter band nearby can outweigh that state.", "The rest of the states lies in shells that aren't named, such as most elements' outer s, or in no orbital, as between the atoms. Most metals' empty p shells aren't projected on, so their neighbours' counts and shares take in part of that weight.", "The d shell of La is wide enough to take in part of the neighbours' states, so its weight in the filled states can be too high.", "The f shell of La is empty in the free atom, so its count is mixed in from other states, and its weight in the filled states depends much on the projection.", "These states are calculated without spin–orbit coupling, which would split Au 5d.", "The remaining notes are on the crystal's structure and ground state.", "In our tests on compounds of Rh, Ir, Pd, Pt or Au with oxygen or a halogen, the gap in r²SCAN was typically 30 to 50% narrower than HSE06's, which may itself be too wide.", "With spin–orbit coupling a gap in r²SCAN is usually too narrow, so it needn't be nearer the real one than the gap without."], "caution": "The crystal's structure or ground state is in some doubt; see the notes after the results.", "values": {"filled_shells": {"La 5d": {"electrons_per_atom": 0.8, "centre_eV": -3.86, "lower_mark_eV": -6.2, "upper_mark_eV": -1.3}, "La 4f": {"electrons_per_atom": 0.2, "centre_eV": -2.93, "lower_mark_eV": -5.6, "upper_mark_eV": -0.6}, "Au 5d": {"electrons_per_atom": 8.6, "centre_eV": -2.68, "lower_mark_eV": -5.8, "upper_mark_eV": -0.2}, "F 2p": {"electrons_per_atom": 5.5, "centre_eV": -2.74, "lower_mark_eV": -5.3, "upper_mark_eV": -0.5}}, "shares_within_0.3_eV_of_the_valence_band_top_percent": {"F 2p": 58, "Au 5d": 40, "the rest": 1}, "shares_within_0.3_eV_of_the_conduction_band_bottom_percent": {"Au 5d": 49, "F 2p": 42, "La 5d": 2, "La 4f": 1, "the rest": 5}, "shares_of_the_highest_filled_state_percent": {"F 2p": 61, "Au 5d": 38, "the rest": 1}, "shares_of_the_lowest_empty_state_percent": {"Au 5d": 51, "F 2p": 41, "the rest": 7}}, "structure": {"cell": {"a": 10.627, "c": 16.326}, "sites": [["La", "6a", 0, 0, 0.25], ["Au", "18e", 0.412, 0, 0.25], ["F", "18e", 0.2284, 0, 0.25], ["F", "18e", 0.5913, 0, 0.25], ["F", "36f", 0.0143, 0.1628, 0.8612]], "relaxed_in": "r²SCAN", "starting_structure": "a measured one from the Crystallography Open Database"}, "ground_state": {"method": "r²SCAN", "program": "our DFT code", "energy_above_hull_meV_per_atom": 0, "magnetic_order": "none"}, "notes_on_the_results": {"notes": ["The remaining notes are on the crystal's structure and ground state.", "The ground state's band edges weren't searched for again with spin–orbit coupling, so its gap with that may be too wide."]}, "run_times": {"this_property": ["Our DFT code, r²SCAN single point with density of states (32 atoms, 3×3×3 k-mesh, 7×7×7 k-mesh for the density of states): 34 s on 16 vCPUs (AMD EPYC)."]}}